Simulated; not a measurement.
{"formula": "Cs3ScNp2S6", "space_group": "C2/m", "property": "refractive index and optical absorption", "method": {"name": "r²SCAN+rVV10 by independent particles, moved to HSE06's gap, without excitons, local fields, phonons or spin–orbit coupling", "program": "dft", "known_error": "In our test on PbTe, whose gap spin–orbit coupling nearly closes, this method falsely made it a solar cell of 28% efficiency."}, "notes": ["Spin–orbit coupling, which is left out, splits a partly filled f shell, and may change the gap and this spectrum markedly.", "The onsets share the error of HSE06's gap. We have no test on such magnets, and in our tests on four magnetic dioxides of actinides HSE06 missed the measured gap by 0.3 eV on average.", "The remaining notes are on the crystal's structure and ground state.", "A partly filled 5f shell has several states in r²SCAN, and a calculation can end in one that is up to 0.1 eV per atom above the lowest, with another gap and another ranking of the magnetic orders.", "The ground state's moments on neptunium are the spins alone, without the orbital moments that spin–orbit coupling brings. The real moments on neptunium, and their order, may be quite different, or they may vanish.", "r²SCAN puts the filled 5f levels of neptunium too high and the empty ones too low, so the real gap may be much wider than r²SCAN's.", "The ground state's band edges weren't searched for again with spin–orbit coupling, so its gap with that may be too wide. The ground state's two gaps alone don't show whether spin–orbit coupling has inverted the bands.", "With spin–orbit coupling a gap in r²SCAN+rVV10 is usually too narrow, unless the bands are inverted, so it needn't be nearer the real one than the gap without.", "r²SCAN+rVV10 can choose the wrong magnetic order, or give one to a crystal that really has none."], "caution": "Some of these results are doubtful; see the notes after them.", "values": {"refractive_index_at_long_wavelengths": 2.41, "electronic_permittivity": 5.83, "refractive_index_at_589_nm": 2.56, "refractive_index_at_589_nm_by_polarisation": {"perpendicular to the ab plane": 2.33, "along b": 2.67, "along a": 2.73}, "birefringence_at_long_wavelengths": 0.366, "birefringence_at_589_nm": 0.396, "abbe_number": null, "onset_of_direct_absorption_at_1_per_μm_eV": 1.67, "onset_above_band_gap_eV": 0.26, "onset_of_direct_absorption_at_10_per_μm_eV": 1.89, "direct_absorption_at_589_nm_per_μm": 13, "efficiency_of_an_ideal_solar_cell_0.5_μm_thick_by_direct_absorption_percent": 23.7}, "structure": {"cell": {"a": 7.059, "b": 12.223, "c": 8.33, "beta": 106.42}, "sites": [["Cs", "2a", 0, 0, 0], ["Cs", "4g", 0, 0.3309, 0], ["Sc", "2d", 0, 0.5, 0.5], ["Np", "4h", 0, 0.1664, 0.5], ["S", "4i", 0.2457, 0, 0.6823], ["S", "8j", 0.2178, 0.3425, 0.6807]], "relaxed_in": "r²SCAN+rVV10", "starting_structure": "a calculated one from the Alexandria database"}, "ground_state": {"method": "r²SCAN+rVV10", "program": "dft", "energy_above_hull_meV_per_atom": 12, "magnetic_order": "antiferromagnetic"}, "notes_on_the_results": {"notes": ["Spin–orbit coupling takes much of r²SCAN+rVV10's gap, so this spectrum, which lacks it, may be far from the real one.", "Every transition is moved up by 1.03 eV, which makes the least direct gap 1.67 eV, as in HSE06. The band gap in HSE06 is 1.41 eV, and without phonons nothing is absorbed between the two.", "The transition across r²SCAN+rVV10's least direct gap is weak: its Kane energy 2|p|²/m is 0.53 eV, as a mean over polarisations. That is summed over the 2 transitions within about 0.03 eV of the lowest. The first transition at that point whose mean Kane energy is 1 eV or more lies 2.47 eV higher.", "Some polarisation reaches 1 per μm at 1.67 eV, and at 2.10 eV all of them do, a spread of 0.43 eV. The first polarisation lies along a and the last perpendicular to the ab plane, 90° apart.", "Up to 9 eV, the mean ε₂, smoothed by 0.1 eV, has peaks of 3.5 at 2.5 eV, 4.8 at 4.8 eV, 5.0 at 5.7 eV and 6.8 at 8.6 eV.", "Light of 589 nm lies above the direct gap, so the index there is the real part of a complex one, which we haven't tested and which can change fast with the wavelength. The mean index doesn't rise from 656 nm to 486, where it is 2.83 and 2.24, so it has no Abbe number.", "Sunlight (AM1.5G) offers 32.6 mA/cm² above the band gap of 1.41 eV, of which a film 500 nm thick on a mirror, with no reflection at its front, absorbs 23.4 by direct transitions. With only the radiative loss of a perfect absorber with that gap, a film's efficiency would be 23.7%. That is as uncertain as the absorption near the edge.", "The shift exceeds the gap that it corrects, so the strength of the absorption near the edge is uncertain. Where that absorption is strong, the index is uncertain too, even at long wavelengths. In a magnet one shift for all transitions is crude, and those within an ion's own shell, which colour many such crystals, are missing. With Np, spin–orbit coupling could lower the edge by anything from almost nothing to about 1.2 eV, and no value from this spectrum is corrected for that. If p, d or f levels of Np form a band edge, spin–orbit coupling mixes them, which can brighten a weak or forbidden transition, though not one that parity forbids, and can shrink the spread between polarisations. r²SCAN+rVV10 misplaces the f levels of Np, so the transitions from or to them are unreliable."]}, "run_times": {"this_property": ["HSE06 single point with band energies, 2 runs (48 atoms, 9 k-points, bands at 3 k-points, spin-polarised): 62 to 77 min each on 32 vCPUs.", "PBEsol+U single point, with its SCF unconverged, 2 runs (48 atoms, 4 k-points, spin-polarised): 13 to 20 min each on 4 vCPUs (Intel Xeon).", "PBEsol+U single point (48 atoms, 4 k-points, spin-polarised): 5.9 min on 16 vCPUs (Intel Xeon).", "PBEsol+U search for the lowest filling of the orbitals, with its SCF unconverged (48 atoms, 4 k-points, spin-polarised, light settings): 7.0 min on 4 vCPUs (Intel Xeon).", "r²SCAN+rVV10 single point with independent-particle optics, with its SCF unconverged, 4 runs (48 atoms, 32 k-points, spin-polarised): from 20 min (1 k-point for the optics, 190 empty bands) to 46 min (358 empty bands) on 16 vCPUs (Intel Xeon), summing to 2.3 h.", "r²SCAN+rVV10 single point with independent-particle optics, 2 runs (48 atoms, 32 k-points, spin-polarised): 1.8 h (358 empty bands, k·p interpolation between the k-points) and 2.5 h (1 k-point for the optics, 190 empty bands) on 32 vCPUs.", "Together these used 250 vCPU-hours."]}}